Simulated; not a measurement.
{"formula": "Mn3Al9Si", "space_group": "P6_3/mmc", "property": "magnetic ordering temperature, exchange couplings and magnons", "method": {"name": "r²SCAN linear response, with a classical Monte Carlo", "program": "The DFT code and UppASD 6.0.2"}, "notes": ["The spins are turned slightly, with all the electrons free to relax, and the energy is mapped on E = −Σ J e·e over pairs of unit vectors, so a positive J favours parallel spins.", "The response is on a k-mesh of 343 points, with 272 empty bands and a smearing of 0.1 eV.", "The model leaves out anisotropy, which can hold a collinear order against a small gain.", "The Curie–Weiss temperature is much rougher than an ordering temperature, and can have the wrong sign where couplings compete.", "A coupling's neighbours are the number of such pairs that an atom of its first site has, on average.", "The remaining notes are on the crystal's structure and ground state.", "r²SCAN can give a metal moments that are too large, or that the real one lacks, and can choose the wrong order."], "caution": "Some of these results are doubtful; see the notes after them.", "values": {"curie_temperature_K": null, "mean_field_temperature_K": null, "curie_weiss_temperature_K": 561, "model_keeps_the_order": false, "magnon_bandwidth_meV": null, "mean_spins_with_what_they_induce_μB": {"Mn": 1.77}, "chief_couplings": [{"pair": "Mn–Mn", "distance_Å": 2.61, "neighbours": 2, "J_meV": 57.6}, {"pair": "Mn–Mn", "distance_Å": 4.13, "neighbours": 4, "J_meV": -16.2}, {"pair": "Mn–Mn", "distance_Å": 4.85, "neighbours": 2, "J_meV": 19.7}, {"pair": "Mn–Mn", "distance_Å": 4.88, "neighbours": 2, "J_meV": 23.0}, {"pair": "Mn–Mn", "distance_Å": 6.56, "neighbours": 4, "J_meV": -9.5}, {"pair": "Mn–Mn", "distance_Å": 7.3, "neighbours": 8, "J_meV": 2.7}, {"pair": "Mn–Mn", "distance_Å": 7.47, "neighbours": 2, "J_meV": 9.9}, {"pair": "Mn–Mn", "distance_Å": 7.47, "neighbours": 4, "J_meV": -0.5}]}, "structure": {"cell": {"a": 7.467, "c": 7.682}, "sites": [["Mn", "6h", 0.1166, 0.2332, 0.25], ["Al", "6h", 0.4573, 0.9146, 0.25], ["Al", "12k", 0.2025, 0.405, 0.5619], ["Si", "2a", 0, 0, 0]], "relaxed_in": "r²SCAN", "starting_structure": "a calculated one from the Materials Project"}, "ground_state": {"method": "r²SCAN", "program": "dft", "energy_above_hull_meV_per_atom": 0, "magnetic_order": "ferromagnetic"}, "notes_on_the_results": {"notes": ["In this calculation it is a metal.", "All of one atom's couplings add up to: Mn +145 meV. The model fades them out between 7 and 14 Å, and each sum is of the faded ones, though the chief couplings are given whole.", "Cooled in UppASD, the model ends in another collinear order, 5.5 meV per spin below this order. That gain is 7.1% of the cooled state's energy. In that state the Mn–Mn pairs at 4.13 Å that are parallel in this order have a mean cosine of −1.00, and the Mn–Mn pairs at 4.88 Å that are parallel in this order have a mean cosine of −1.00.", "In a classical Monte Carlo (UppASD) the cooled state orders at 242 K, against 603 K in mean field. Since that state isn't the collinear order that was calculated, neither of its temperatures is given as a value. Couplings from small turns may not hold so far from the calculated order, so they suggest only that turning some spins would lower it."]}, "run_times": {"this_property": ["r²SCAN single point (26 atoms, 4×4×4 k-mesh, spin-polarised, light settings): 25 s on 4 vCPUs (AMD EPYC).", "r²SCAN single point with exchange couplings (26 atoms, 7×7×7 k-mesh, spin-polarised): 23 min on 16 vCPUs (AMD EPYC).", "UppASD, classical Heisenberg Monte Carlo temperature scan with the model's ground state (6 spins and 540 couplings per cell, supercells of some thousands of spins): 39 s on 16 vCPUs (AMD EPYC).", "Together these used 6.3 vCPU-hours."]}}